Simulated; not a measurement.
{"material": "amorphous Si₇₃H₁₈O₉ at 2.255 g/cm³", "family": "covalent amorphous films", "design": {"base": "Si", "second": "H", "second_percent": 18, "third": "O", "third_percent": 9, "fourth": null, "fourth_percent": 0, "packing": 99}, "nominal_atomic_percent": {"H": 18.0, "O": 9.0, "Si": 73.0}, "method": "One cell of this glass, which learned potentials quenched from the melt and DFT then relaxed. One cell's values scatter about the glass's. Springs hindered gas molecules from forming while it was hot, and O from bonding to C or H. The density is an input. So fast a quench leaves far more dangling bonds than a real film has, and the composition may really crystallise or unmix. VASP then calculated the cells in r²SCAN+rVV10 at one k-point, without spin. A cell counts as relaxed if no force is over 0.15 eV/Å. A learned potential proposes how the ions follow a strain or a field, and directions in which it slides are pinned. That can leave one cell's modulus a fifth too high. The moduli are Voigt's averages, an upper bound. Neighbours are counted within 0.4 Å of the sum of their covalent radii but not across four-membered rings, and their means are over the atoms other than hydrogen. The mean bond length averages each kind of bond's median, and leaves out bonds to hydrogen. The formation energy is from the elements' crystals and molecules, whose runs had their own cutoff and k-meshes, with no correction. The electrons' responses are plain r²SCAN's. The spectrum is of independent electrons on a finer mesh, with the empty bands raised by HSE06's shift. The index is at 633 nm, from ε∞ in a finite field, with that spectrum's dispersion. A defect's absorption can pull a cell's index below √ε∞.", "check_against_measurements": {"summary": "Against measurements on deposited films, at their measured densities, this method's mean error, and its root-mean-square error in a change, were: Young's modulus 15% high and 31% (9 cases, and 4 with no value); index 31% high and 76% (10 cases, and 7 with no value); dielectric constant κ 4% low and 23% (13 cases, and 1 with no value). Over amorphous materials of all sorts, they were 1% high and 2% for 50 bond lengths, and 1% high and 13% for 53 coordination numbers. The index did no better than predicting no change. No formation energy or thermal conductivity was compared.", "properties": {"Young's modulus": {"bar": "missed, with an error in a change of 31%, against a bar of 22% and 143% for predicting no change", "least_change_taken_as_resolved": "37%"}, "dielectric constant κ": {"bar": "missed, with an error in a change of 23%, against a bar of 15% and 40% for predicting no change", "least_change_taken_as_resolved": "27%"}, "mean bond length": {"bar": "missed, with an error in a change of 2.7% among films, against a bar of 2% and 22% for predicting no change", "least_change_taken_as_resolved": "4%"}, "mean coordination number": {"bar": "missed, with an error in a change of 13% (15% among films), against a bar of 10% and 69% for predicting no change", "least_change_taken_as_resolved": "17%"}}, "failed": {"refractive index": "an error in a change of 76%, against a bar of 3.5% and 18% for predicting no change"}}, "atoms_in_the_cell": {"H": 20, "O": 10, "Si": 81}, "density_g_per_cm3": 2.255, "youngs_modulus_gpa": 94.634, "mean_coordination": 3.78, "mean_bond_length_angstrom": 2.253, "formation_energy_ev_per_atom": -0.157, "pressure_gpa": 2.61, "bulk_modulus_gpa": 69.673, "shear_modulus_gpa": 37.151, "hse06_gap_between_levels_at_gamma_ev": 0.433, "failures": ["It gave no response to a field. Its gap in r²SCAN is under 0.25 eV, which is too narrow for a finite field."], "structure_from_the_learned_potential": {"cubic_cell_side_angstrom": 12.182, "positions_angstrom": {"H": [[7.187, 5.878, 11.919], [6.868, 0.927, 8.339], [0.366, 3.858, 1.903], [6.583, 1.418, 0.122], [3.454, 8.467, 5.165], [10.149, 2.515, 8.174], [2.612, 4.098, 1.565], [9.317, 0.346, 1.965], [5.462, 11.996, 3.834], [6.857, 0.635, 2.131], [3.746, 0.611, 1.415], [5.086, 6.882, 11.365], [11.755, 6.285, 1.793], [1.311, 5.721, 2.816], [4.752, 11.251, 1.819], [3.945, 5.329, 11.415], [9.454, 10.513, 6.617], [7.086, 1.782, 6.072], [12.069, 7.977, 8.137], [5.056, 10.115, 4.642]], "O": [[3.698, 5.33, 3.587], [3.316, 6.972, 1.579], [5.153, 7.602, 3.411], [5.402, 3.612, 12.078], [2.594, 9.377, 2.113], [7.074, 3.585, 1.97], [5.461, 5.547, 1.706], [4.699, 9.036, 0.646], [4.43, 3.133, 2.245], [5.307, 3.53, 4.544]], "Si": [[8.219, 7.62, 7.736], [9.366, 8.357, 9.706], [7.73, 9.732, 2.855], [11.474, 9.161, 1.604], [11.188, 10.857, 0.038], [1.571, 6.239, 5.988], [10.559, 1.138, 7.755], [2.466, 1.175, 0.938], [0.755, 8.195, 4.957], [4.519, 7.058, 8.216], [10.72, 7.586, 4.571], [5.808, 4.631, 5.685], [2.801, 4.852, 10.612], [2.126, 2.594, 4.642], [3.983, 9.783, 5.605], [0.507, 10.099, 6.381], [1.918, 8.485, 11.161], [5.225, 10.618, 0.571], [9.564, 12.039, 9.372], [9.181, 11.981, 0.576], [0.938, 3.467, 7.884], [3.938, 3.691, 3.705], [6.362, 2.908, 7.127], [10.672, 3.325, 5.292], [6.864, 11.98, 3.351], [9.961, 6.823, 11.44], [1.161, 9.464, 2.91], [6.51, 6.817, 10.994], [6.28, 2.451, 11.264], [8.151, 4.767, 2.438], [8.75, 6.794, 1.357], [4.433, 6.405, 2.609], [3.202, 8.464, 0.912], [8.302, 3.375, 10.634], [10.205, 1.036, 5.48], [11.254, 2.544, 11.662], [0.678, 4.075, 5.647], [0.688, 6.712, 8.131], [9.765, 4.525, 7.115], [3.79, 5.617, 6.615], [11.541, 2.616, 1.824], [11.484, 4.886, 8.68], [10.851, 10.204, 9.937], [10.011, 9.536, 3.479], [1.438, 4.968, 1.561], [2.57, 1.188, 6.553], [7.538, 10.276, 0.572], [4.297, 2.089, 7.903], [10.73, 4.681, 10.874], [4.494, 1.418, 10.112], [11.168, 11.17, 4.835], [0.964, 11.591, 3.72], [12.076, 7.685, 12.023], [5.038, 9.204, 7.584], [6.687, 6.136, 8.778], [7.559, 5.861, 4.525], [9.356, 1.367, 11.083], [6.895, 8.9, 6.277], [2.318, 11.322, 5.57], [2.756, 2.519, 11.215], [3.149, 4.091, 8.318], [0.676, 1.052, 8.143], [8.011, 10.903, 6.471], [2.557, 6.965, 9.533], [7.452, 11.748, 8.545], [0.806, 1.624, 10.427], [7.962, 0.642, 5.18], [5.967, 10.25, 9.444], [7.844, 4.036, 8.463], [0.58, 10.775, 8.619], [10.594, 6.201, 2.72], [10.142, 3.928, 3.145], [9.271, 6.478, 6.023], [4.372, 11.357, 10.68], [6.657, 7.968, 4.06], [7.405, 8.952, 10.822], [1.157, 1.489, 2.798], [5.593, 3.944, 1.445], [1.052, 11.96, 11.828], [2.191, 10.603, 10.322], [0.706, 5.496, 11.665]]}}, "structure_relaxed_by_dft": {"cubic_cell_side_angstrom": 12.182, "positions_angstrom": {"H": [[7.116, 5.897, 11.943], [6.902, 0.963, 8.443], [0.47, 3.956, 1.826], [6.642, 1.356, 0.068], [3.439, 8.435, 5.227], [10.078, 2.494, 8.204], [2.682, 4.219, 1.477], [9.316, 0.303, 2.018], [5.445, 11.969, 3.908], [6.806, 0.671, 2.16], [3.774, 0.607, 1.423], [5.051, 6.982, 11.324], [11.725, 6.113, 1.77], [1.359, 5.824, 2.734], [4.755, 11.244, 1.846], [4.283, 5.254, 11.106], [9.431, 10.528, 6.641], [7.076, 1.827, 6.025], [12.064, 8.019, 8.182], [5.064, 10.08, 4.668]], "O": [[3.661, 5.334, 3.59], [3.335, 6.948, 1.546], [5.129, 7.61, 3.411], [5.445, 3.574, 12.114], [2.619, 9.355, 2.144], [7.086, 3.568, 2.001], [5.458, 5.516, 1.742], [4.701, 9.046, 0.635], [4.4, 3.12, 2.246], [5.311, 3.57, 4.507]], "Si": [[8.236, 7.612, 7.753], [9.386, 8.347, 9.715], [7.721, 9.708, 2.833], [11.487, 9.142, 1.627], [11.203, 10.841, 0.06], [1.515, 6.26, 6.008], [10.566, 1.135, 7.805], [2.504, 1.191, 0.942], [0.752, 8.22, 4.966], [4.484, 7.02, 8.268], [10.734, 7.556, 4.572], [5.784, 4.67, 5.663], [3.038, 4.749, 10.495], [2.113, 2.607, 4.674], [3.972, 9.768, 5.624], [0.495, 10.09, 6.405], [1.883, 8.514, 11.194], [5.218, 10.635, 0.578], [9.602, 12.017, 9.415], [9.2, 11.975, 0.609], [0.889, 3.467, 7.902], [3.909, 3.69, 3.708], [6.311, 2.903, 7.078], [10.677, 3.298, 5.28], [6.829, 11.97, 3.357], [9.945, 6.831, 11.503], [1.176, 9.484, 2.919], [6.485, 6.842, 10.995], [6.3, 2.436, 11.27], [8.15, 4.771, 2.444], [8.716, 6.863, 1.422], [4.426, 6.395, 2.619], [3.206, 8.464, 0.915], [8.318, 3.309, 10.524], [10.219, 1.023, 5.536], [11.325, 2.66, 11.661], [0.655, 4.099, 5.661], [0.6, 6.707, 8.165], [9.766, 4.491, 7.086], [3.747, 5.651, 6.596], [11.628, 2.737, 1.811], [11.422, 4.859, 8.732], [10.892, 10.169, 9.954], [9.999, 9.505, 3.489], [1.526, 5.127, 1.446], [2.554, 1.151, 6.542], [7.536, 10.293, 0.559], [4.28, 2.06, 7.864], [10.37, 4.623, 10.83], [4.531, 1.425, 10.081], [11.159, 11.158, 4.841], [0.949, 11.616, 3.71], [12.071, 7.639, 12.051], [5.009, 9.184, 7.626], [6.691, 6.126, 8.781], [7.554, 5.891, 4.531], [9.458, 1.364, 11.125], [6.883, 8.892, 6.312], [2.309, 11.307, 5.554], [2.781, 2.505, 11.191], [3.112, 4.077, 8.23], [0.672, 1.081, 8.152], [7.984, 10.92, 6.521], [2.467, 6.928, 9.605], [7.463, 11.768, 8.609], [0.806, 1.622, 10.431], [7.973, 0.625, 5.16], [5.961, 10.251, 9.46], [7.818, 4.002, 8.39], [0.596, 10.777, 8.623], [10.57, 6.178, 2.713], [10.137, 3.916, 3.144], [9.278, 6.46, 6.032], [4.369, 11.376, 10.691], [6.635, 7.987, 4.058], [7.423, 8.96, 10.819], [1.181, 1.526, 2.799], [5.598, 3.915, 1.482], [1.052, 11.976, 11.855], [2.195, 10.611, 10.334], [0.748, 5.478, 11.484]]}}, "run_times": ["melt and quenches on learned NEPs in LAMMPS, and an anneal on PET-MAD-S 1.6, 6 runs (111 to 112 atoms): 6,945 to 14,576 s each on 4 vCPUs (AMD EPYC).", "r²SCAN+rVV10 relaxation in VASP, 6 runs (111 to 112 atoms): 700 to 1,402 s each on 16 vCPUs (AMD EPYC, Intel Xeon).", "r²SCAN response to a field in VASP, 2 runs (111 to 112 atoms): 2,200 to 2,841 s each on 16 vCPUs (AMD EPYC).", "r²SCAN+rVV10 force constants in VASP, 2 runs (111 to 112 atoms): 754 to 1,634 s each on 16 vCPUs (AMD EPYC).", "r²SCAN+rVV10 elastic constants in VASP, 6 runs (111 to 112 atoms): 1,068 to 1,833 s each on 16 vCPUs (AMD EPYC, Intel Xeon).", "HSE06 levels in VASP, 4 runs (111 to 112 atoms): 145 to 1,057 s each on 16 vCPUs (AMD EPYC, Intel Xeon).", "r²SCAN optical spectrum in VASP, 4 runs (111 to 112 atoms): 513 to 1,178 s each on 16 vCPUs (AMD EPYC, Intel Xeon).", "r²SCAN response to a field in VASP, with no result, 2 runs: 94 to 95 s each on 16 vCPUs (AMD EPYC)."]}